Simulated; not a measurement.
{"formula": "Mn3FeSn2(PO4)6", "space_group": "P1", "property": "relaxed structure and formation energy", "method": {"name": "r²SCAN+U (U = 1.7 eV on Mn and 2.5 eV on Fe)", "program": "dft", "known_error": "On oxides and halides with a U in our tests, it missed measured formation enthalpies by 0.03 eV per atom and volumes by 1% on average. Its competing phases and elements may have used any of our builds. Put on one zero, their energies agreed within 0.13 meV per atom in nine of ten, but about one magnetic run in fifty ended in another state."}, "notes": ["A learned potential took the relaxation's first steps, and DFT finished it. No distortion of lower symmetry was looked for, except any that an order of spins or orbitals brings, so the crystal may be unstable against one.", "The values with spin–orbit coupling rest on a further run, with no atom moved and the spins started along c. All the others leave it out.", "The hull is built from a list of measured and predicted phases of these elements, in the same method. Most of those were relaxed by a learned potential and then loosely by DFT, which in a few left the potential's cell as it was.", "The energies of the metals with a U, and of O₂, F₂ and Cl₂, each have a shift that is fitted to measured formation enthalpies.", "A label such as Mn1 counts that element's sites, in the structure's order.", "The formation energy is relative to Mn's fitted energy, Fe's fitted energy, grey Sn, black P (measured enthalpies usually start from red P or else from white P, which lies higher) and O₂'s fitted energy.", "In our tests on oxides, the gap in r²SCAN with a U missed measured ones by 0.5 eV on average, and was about as often too wide as too narrow.", "r²SCAN+U can choose the wrong magnetic order, or give one to a crystal that really has none.", "With a U, an order of the d orbitals can distort a crystal far more than it really does."], "caution": "Some of these results are doubtful; see the notes after them.", "structure": {"cell": {"a": 8.388, "b": 8.443, "c": 8.511, "alpha": 61.75, "beta": 62.19, "gamma": 62.35}, "sites": [["Mn", "1a", 0, 0, 0], ["Mn", "1a", 0.1825, 0.2035, 0.182], ["Mn", "1a", 0.4858, 0.5003, 0.4937], ["Fe", "1a", 0.6892, 0.7024, 0.69], ["Sn", "1a", 0.3391, 0.3499, 0.3409], ["Sn", "1a", 0.8407, 0.8522, 0.8445], ["P", "1a", 0.093, 0.7931, 0.403], ["P", "1a", 0.2875, 0.6016, 0.8923], ["P", "1a", 0.4021, 0.1019, 0.7824], ["P", "1a", 0.59, 0.8986, 0.2962], ["P", "1a", 0.7836, 0.4106, 0.0893], ["P", "1a", 0.8837, 0.3063, 0.5938], ["O", "1a", 0.0286, 0.8166, 0.2541], ["O", "1a", 0.086, 0.2948, 0.4446], ["O", "1a", 0.0857, 0.7554, 0.91], ["O", "1a", 0.1598, 0.9466, 0.3666], ["O", "1a", 0.2512, 0.0368, 0.8075], ["O", "1a", 0.251, 0.5898, 0.424], ["O", "1a", 0.2764, 0.4541, 0.0954], ["O", "1a", 0.3206, 0.5218, 0.7523], ["O", "1a", 0.3723, 0.1625, 0.935], ["O", "1a", 0.4228, 0.2607, 0.5796], ["O", "1a", 0.4389, 0.0997, 0.2843], ["O", "1a", 0.4418, 0.6811, 0.8387], ["O", "1a", 0.5124, 0.7449, 0.3462], ["O", "1a", 0.5781, 0.4271, 0.235], ["O", "1a", 0.606, 0.9491, 0.7568], ["O", "1a", 0.6721, 0.8542, 0.4429], ["O", "1a", 0.7317, 0.3512, 0.517], ["O", "1a", 0.7362, 0.9147, 0.0938], ["O", "1a", 0.7595, 0.6153, 0.9346], ["O", "1a", 0.8328, 0.2576, 0.0176], ["O", "1a", 0.8366, 0.4562, 0.6717], ["O", "1a", 0.8991, 0.1033, 0.7422], ["O", "1a", 0.9247, 0.3894, 0.164], ["O", "1a", 0.9394, 0.7704, 0.6047]], "relaxed_in": "r²SCAN+U (U = 1.7 eV on Mn and 2.5 eV on Fe)", "before_relaxation": {"source": "a calculated one from the Alexandria database", "space_group": "R3", "cell": {"a": 8.801, "c": 20.77}, "sites": [["Mn", "3a", 0, 0, 0], ["Mn", "3a", 0, 0, 0.1944], ["Mn", "3a", 0, 0, 0.4982], ["Fe", "3a", 0, 0, 0.6967], ["Sn", "3a", 0, 0, 0.3475], ["Sn", "3a", 0, 0, 0.8481], ["P", "9b", 0.0005, 0.2996, 0.5973], ["P", "9b", 0.0281, 0.6678, 0.7641], ["O", "9b", 0.0047, 0.8314, 0.42], ["O", "9b", 0.0055, 0.7849, 0.1593], ["O", "9b", 0.0072, 0.179, 0.2779], ["O", "9b", 0.0185, 0.206, 0.6562], ["O", "9b", 0.1264, 0.6762, 0.7033], ["O", "9b", 0.1289, 0.4486, 0.2019], ["O", "9b", 0.1637, 0.492, 0.5874], ["O", "9b", 0.1671, 0.166, 0.7721]]}}, "values": {"formation_energy_eV_per_atom": -2.225, "energy_above_hull_meV_per_atom": 97, "band_gap_eV": 0.38, "gap_is_direct": false, "least_direct_gap_eV": 0.47, "density_g_per_cm3": 3.83, "volume_Å3_per_atom": 12.39, "magnetic_order": "ferrimagnetic", "kind_of_order_is_decided_in_this_method": true, "net_moment_μB_per_formula_unit": 9.0, "formation_energy_with_spin_orbit_eV_per_atom": -2.223, "band_gap_with_spin_orbit_eV": 0.38, "dimensions_of_bonding": 3, "is_polar": true, "nearest_neighbours_Å": {"P–O": 1.49, "Fe–O": 1.9, "Mn–O": 1.9, "Sn–O": 2.06}, "neighbours": {"Mn1 and Mn2": "6 O at 2.00 to 2.37 Å [MnO₆ octahedron, uneven bonds, angles 69 to 114°]", "Mn3": "6 O at 1.90 to 2.25 Å [MnO₆ octahedron, uneven bonds, angles 73 to 105°]", "Fe": "6 O at 1.90 to 2.14 Å [FeO₆ octahedron, uneven bonds, angles 72 to 105°]", "Sn1 and Sn2": "6 O at 2.06 to 2.15 Å [SnO₆ octahedron, angles 70 to 107°]", "P1, P2, P3, P4, P5 and P6": "4 O at 1.49 to 1.60 Å", "O1, O4, O5, O8, O9, O13, O17, O20 and O23": "1 P at 1.49 to 1.51 Å and 1 Mn at 1.90 to 2.03 Å (P–O–Mn 135 to 151°)", "O2, O3, O7, O11, O14, O18 and O22": "1 P at 1.56 to 1.58 Å, 1 Sn at 2.06 to 2.11 Å and 1 Mn at 2.23 to 2.37 Å", "O6 and O10": "1 P at 1.60 Å, 1 Mn at 2.02 to 2.03 Å and 1 Sn at 2.14 to 2.15 Å", "O12, O16 and O21": "1 P at 1.51 to 1.52 Å and 1 Fe at 1.90 to 1.91 Å (P–O–Fe 146 to 150°)", "O15, O19 and O24": "1 P at 1.58 to 1.59 Å, 1 Sn at 2.09 to 2.14 Å and 1 Fe at 2.12 to 2.14 Å"}, "shortest_distances_of_other_pairs_Å": {"Mn–Sn": 3.05, "Fe–Sn": 3.09, "Mn–Mn": 3.86}, "lowest_mixture_of_other_formulas": [{"formula": "Mn2P2O7", "space_group": "C2/m", "share_of_atoms": 0.306, "formation_energy_eV_per_atom": -2.459}, {"formula": "SnP2O7", "space_group": "P-1", "share_of_atoms": 0.278, "formation_energy_eV_per_atom": -2.341, "structure_is_from": "the Materials Project"}, {"formula": "MnPO4", "space_group": "P2_1/c", "share_of_atoms": 0.167, "formation_energy_eV_per_atom": -2.34, "structure_is_by_analogy": true}, {"formula": "FePO4", "space_group": "P-1", "share_of_atoms": 0.167, "formation_energy_eV_per_atom": -2.197, "structure_is_from": "the Materials Project"}, {"formula": "SnO2", "space_group": "P4_2/mnm", "share_of_atoms": 0.083, "formation_energy_eV_per_atom": -1.968, "structure_is_from": "the Materials Project"}], "energy_above_that_mixture_meV_per_atom": 97}, "notes_on_the_results": {"notes": ["The crystal's relaxation began in space group R3 with 36 atoms in the primitive cell, and didn't keep that symmetry.", "Through its 6 O, each Mn shares a face with 1 Sn, and corners with 6 P. Through its 6 O, Fe shares a face with 1 Sn, and corners with 6 P. Through its 6 O, Sn1 shares faces with 2 Mn, and corners with 6 P. Through its 6 O, Sn2 shares faces with 1 Mn and 1 Fe, and corners with 6 P. Through its 4 O, each P shares corners with 3 Mn, 1 Fe and 2 Sn.", "The FePO₄ in the mixture lies 17 meV per atom below a measured form, which is in space group P3_121 (COD 1518115).", "No other structure of this formula was found to lie lower.", "Occupations of the d shells' natural orbitals, out of 1 for each spin, with U = 2.5 eV on Fe and 1.7 eV on Mn: Mn1, majority 1.00 × 2, 0.99, 0.97 × 2 and minority 0.09, 0.08, 0.03 × 3; Mn2, majority 1.00 × 2, 0.99 × 2, 0.98 and minority 0.08 × 2, 0.03 × 3; Mn3, majority 0.99 × 4, 0.48 and minority 0.19, 0.13, 0.08, 0.06, 0.05; Fe, majority 1.00, 0.99 × 4 and minority 0.21 × 2, 0.11 × 2, 0.08.", "The electrons with a U may settle in several states, and this is the lowest that a search found in this cell. The orbitals with a U have less symmetry than the starting structure, and the atoms were free to follow.", "The band gap is indirect, from Γ to the zone-boundary point k = (0.5, 0, 0). Both edges of the gap belong to the majority spin. The least direct gap within one spin lies at a point near k = (0.04, −0.15, 0.24). Here k is in the reciprocal axes of the conventional cell."]}, "run_times": {"relaxation_and_ground_state": ["The learned potential PET-OMat, first guess at the structure, which DFT may not use (36 atoms): 13 s on 4 vCPUs (AMD EPYC).", "r²SCAN+U single point (36 atoms, 3×3×3 k-mesh, spin-polarised): 38 s on 16 vCPUs (AMD EPYC).", "r²SCAN+U search for the lowest filling of the orbitals, 3 runs (36 atoms, spin-polarised, light settings): from 49 s (8 k-points) to 12 min (9 k-points) on 4 vCPUs (AMD EPYC), summing to 15 min.", "r²SCAN+U single point, 49 runs (spin-polarised): from 16 s (36 atoms, 3×3×3 k-mesh, light settings) to 3.0 min (36 atoms, 192 k-points) on 16 vCPUs (AMD EPYC), summing to 41 min.", "r²SCAN+U relaxation, 9 runs (36 atoms, spin-polarised): from 1.8 min (90 k-points, 2 steps) to 11 min (98 k-points, 22 steps) on 16 vCPUs (AMD EPYC), summing to 36 min.", "r²SCAN+U single point with band energies, 4 runs (36 atoms, spin-polarised): from 43 s (3×3×3 k-mesh, bands at 18 k-points) to 3.4 min (90 k-points, bands at 162 k-points) on 16 vCPUs (AMD EPYC), summing to 8.0 min.", "r²SCAN+U+SOC single point with band energies (36 atoms, 3×3×3 k-mesh, bands at 18 k-points): 1.8 min on 16 vCPUs (AMD EPYC).", "Together these used 24 vCPU-hours."]}}